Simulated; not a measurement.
{"formula": "Hg2PdF8", "space_group": "C2/m", "property": "Bader charges", "method": {"name": "r²SCAN, with Bader's analysis of the density", "program": "our DFT code", "known_error": "In our tests on over 100 crystals, our DFT code's and VASP's mean charges of an element differed by 0.01 e in the median, and by about 0.3 e at most, in perchlorates, where our DFT code's match a calculation with all the electrons."}, "notes": ["Sites are numbered by element in the order of the structure's list, and are given only where an element's atoms differ by 0.05 e or more.", "A Bader charge is not an oxidation state: in a salt it's usually smaller, and in an alloy it also counts how the atoms share the space.", "Our own script averages the atoms' charges, and gives any maximum of the density on a bond between two like atoms of a non-metal or metalloid to those atoms.", "The values leave out spin–orbit coupling.", "The remaining notes are on the crystal's structure and ground state.", "In our tests on compounds of Rh, Ir, Pd, Pt or Au with oxygen or a halogen, the gap in r²SCAN was typically 30 to 50% narrower than HSE06's, which may itself be too wide."], "structure": {"cell": {"a": 9.428, "b": 7.436, "c": 4.586, "beta": 108.84}, "sites": [["Hg", "4i", 0.341, 0, 0.6436], ["Pd", "2a", 0, 0, 0], ["F", "4i", 0.1214, 0, 0.7376], ["F", "4i", 0.4094, 0, 0.1973], ["F", "8j", 0.1352, 0.1767, 0.2482]], "relaxed_in": "r²SCAN", "starting_structure": "a calculated one from the Alexandria database"}, "values": {"mean_charges_e": {"Hg": 1.43, "Pd": 1.9, "F": -0.6}, "charges_of_unlike_sites_e": {"F1": -0.57, "F2": -0.66, "F3": -0.58}, "mean_basin_volumes_Å3": {"Hg": 16.9, "Pd": 10.4, "F": 13.5}}, "ground_state": {"method": "r²SCAN", "program": "our DFT code", "energy_above_hull_meV_per_atom": 5, "magnetic_order": "none"}, "run_times": {"this_property": ["Our DFT code, r²SCAN single point with Bader charges (11 atoms, 256 k-points): 27 s on 4 vCPUs (Intel Xeon)."]}}